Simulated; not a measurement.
{"formula": "K3LaBi2S6", "space_group": "C2/m", "property": "band gap", "method": {"name": "HSE06, without phonons or spin–orbit coupling, but for the values that name the coupling", "program": "dft", "known_error": "In our tests on 56 compounds of Tl, Pb or Bi, HSE06 without spin–orbit coupling missed the measured gap by 0.5 eV on average, and was usually too wide."}, "notes": ["The change that spin–orbit coupling makes to the gap is from HSE06 made self-consistent with it.", "In our tests on 16 gaps under 4 eV, HSE06 with the coupling was 0.2 eV narrower than measured on average, and it can be 1 eV narrower in an ionic crystal.", "Coordinates of k are in the reciprocal axes of the conventional cell."], "structure": {"cell": {"a": 7.21, "b": 12.488, "c": 7.691, "beta": 108.22}, "sites": [["K", "2a", 0, 0, 0], ["K", "4g", 0, 0.3327, 0], ["La", "2d", 0, 0.5, 0.5], ["Bi", "4h", 0, 0.1667, 0.5], ["S", "4i", 0.2328, 0, 0.7137], ["S", "8j", 0.2403, 0.3307, 0.7132]], "relaxed_in": "r²SCAN+rVV10", "starting_structure": "a calculated one from the Alexandria database"}, "values": {"band_gap_eV": 3.02, "gap_type": "direct", "valence_top_at": "zone-boundary point k = (0, 0, 0.5)", "conduction_bottom_at": "zone-boundary point k = (0, 0, 0.5)", "least_direct_gap_eV": 3.02, "band_gap_with_spin_orbit_eV": 2.37, "least_direct_gap_with_spin_orbit_eV": 2.37}, "ground_state": {"method": "r²SCAN+rVV10", "program": "dft", "energy_above_hull_meV_per_atom": 0, "band_gap_eV": 2.66, "band_gap_with_spin_orbit_eV": 2.04, "magnetic_order": "none"}, "notes_on_the_results": {"notes": ["The valence bands are as high at Γ, to within 0.01 eV."]}, "run_times": {"this_property": ["HSE06 single point with band energies (12 atoms, 30 k-points, bands at 5 k-points): 21 s on 16 vCPUs (Intel Xeon).", "HSE06 single point (12 atoms, 18 k-points): 12 s on 16 vCPUs (AMD EPYC).", "HSE06+SOC single point (12 atoms, 18 k-points): 46 s on 16 vCPUs (AMD EPYC).", "Together these used 21 vCPU-minutes."]}}